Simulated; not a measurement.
{"formula": "MgFe22B6", "space_group": "Fm-3m", "property": "electric field gradients and quadrupole couplings", "method": {"name": "r²SCAN", "program": "dft", "known_error": "In our tests on 74 crystals, none a known magnet or with a U, 83 quadrupole couplings lay typically 10% from the measured ones, but small ones can be far off, and in four salts with nearly degenerate d orbitals Fe's Mössbauer splittings were mostly 1.6 to 3 times too large."}, "notes": ["The gradients are for atoms at rest. Vzz is the tensor's principal value of largest size. A coupling is the size of eQVzz/h, for the isotope's tabulated quadrupole moment Q (Stone, IAEA, INDC(NDS)-0833, 2021). A site's number counts its element's sites in the structure's order.", "The gradients are those of the magnetic state, whose order, uneven filling of the orbitals or slight distortion can give a site a gradient or an asymmetry that the structure's symmetry forbids. Where it makes a site's atoms differ, the largest is given. An NQR line leaves out the hyperfine field of that order, which would split it.", "The remaining notes are on the crystal's structure and ground state.", "r²SCAN puts the magnetic metals Cr, Fe and Co too low in energy beside many of their compounds, so one that has been made can seem unstable, most of all where that element is among its competing phases.", "r²SCAN can give a metal moments that are too large, or that the real one lacks, and can choose the wrong order."], "caution": "Some of these results are doubtful; see the notes after them.", "values": {"sites": {"Mg": {"Vzz_1e21_V_per_m2": 0.0}, "Fe1": {"Vzz_1e21_V_per_m2": 0.0}, "Fe2": {"Vzz_1e21_V_per_m2": 2.48, "asymmetry": 0.0}, "Fe3": {"Vzz_1e21_V_per_m2": 2.44, "asymmetry": 0.65}, "B": {"Vzz_1e21_V_per_m2": 0.36, "asymmetry": 0.0, "Vzz_axis": "along ⟨100⟩", "isotope": "11B", "quadrupole_coupling_size_MHz": 0.35, "highest_NQR_line_MHz": 0.175}}}, "structure": {"cell": {"a": 10.716}, "sites": [["Mg", "4a", 0, 0, 0], ["Fe", "8c", 0.25, 0.25, 0.25], ["Fe", "32f", 0.3841, 0.3841, 0.3841], ["Fe", "48h", 0, 0.1729, 0.1729], ["B", "24e", 0.2725, 0, 0]], "relaxed_in": "r²SCAN", "starting_structure": "a calculated one from the Alexandria database"}, "ground_state": {"method": "r²SCAN", "program": "dft", "energy_above_hull_meV_per_atom": 50, "magnetic_order": "ferromagnetic"}, "notes_on_the_results": {"notes": ["Among the atoms of B, Vzz lies along 3 different directions.", "By Löwdin's projections, B's p orbital along the axis of Vzz holds 1.01 electrons, and the two across it 1.04 each on average. These counts move charge from anions to cations, so they compare only between sites with like neighbours, and to about 0.03 electron. In our tests an imbalance of under 0.2 electron followed the gradient poorly.", "At Fe2 and Fe3, a coarser mesh of k-points may change the gradient by up to a quarter, or by 0.04 × 10²¹ V/m² where it is small."]}, "run_times": {"this_property": ["r²SCAN single point with electric field gradients, 2 runs (29 atoms, spin-polarised): 49 s (7×7×7 k-mesh) and 49 s (6×6×6 k-mesh) on 16 vCPUs (Intel Xeon).", "r²SCAN single point (29 atoms, 7×7×7 k-mesh, spin-polarised): 1.8 min on 16 vCPUs (Intel Xeon).", "Together these used 54 vCPU-minutes."]}}